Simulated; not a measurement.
{"formula": "Ba3Ca2Ag4", "space_group": "C2/m", "property": "magnetic ground state among collinear orders", "method": {"name": "r²SCAN", "program": "dft", "known_error": "On metals with no moment on V to Ni or in an f shell in our tests, it told rightly whether a magnet has a net moment or is an antiferromagnet in 4 of 7, gave moments to 7 of 18 that have no magnetic order, and made weak magnets' moments several times too large. Its competing phases and elements may have used any of our builds. Put on one zero, their energies agreed within 0.13 meV per atom in nine of ten, but about one magnetic run in fifty ended in another state."}, "notes": ["The moments are spins alone, and a site's is that within a sphere whose radius is about 0.4 of its atom's shortest bond.", "A label such as Ba2 counts that element's sites, in the structure's order.", "The polarisation is averaged over about 0.1 eV."], "caution": "Some of these results are doubtful; see the notes after them.", "values": {"magnetic_order": "ferromagnetic", "kind_of_order_is_decided_in_this_method": false, "net_moment_μB_per_formula_unit": 0.57, "magnetisation_T": 0.021, "site_moments_μB": {"Ba2": 0.05}, "spin_polarisation_at_fermi_level_percent": 13, "list_of_orders": [{"order": "parallel spins", "energy_meV_per_magnetic_atom": 0}, {"order": "no moments", "energy_meV_per_magnetic_atom": 6.0}]}, "structure": {"cell": {"a": 12.355, "b": 4.703, "c": 11.122, "beta": 97.34}, "sites": [["Ba", "2a", 0, 0, 0], ["Ba", "4i", 0.373, 0, 0.6166], ["Ca", "4i", 0.3229, 0, 0.2162], ["Ag", "4i", 0.0791, 0, 0.61], ["Ag", "4i", 0.283, 0, 0.9372]], "relaxed_in": "r²SCAN", "starting_structure": "a calculated one from the Alexandria database"}, "ground_state": {"method": "r²SCAN", "program": "dft", "energy_above_hull_meV_per_atom": 59}, "notes_on_the_results": {"notes": ["By their coarse meshes of k-points, the list's energies can be several meV off.", "The magnetic order is undecided, since no order with opposed spins was tried. The values are for parallel spins. DFT often gives a metal weak moments that the real one lacks, so this one's may not be real.", "This is the lowest state found from two collinear starts. The list's distances and energies, per magnetic atom, are from rougher runs with fewer k-points, on the structure relaxed from parallel spins. With the two compared states relaxed and with the full k-points, the best other state lies 5.4 meV per magnetic atom higher. Most of the moment lies outside the spheres of the atoms that count as magnetic, so these energies aren't couplings between those atoms' spins. The atoms that count as magnetic here are 2/3 of the Ba."]}}